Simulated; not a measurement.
{"formula": "SrGa2Ge2O8", "space_group": "P2_1/c", "property": "point defect", "of": {"defect": "Ga on Ge's site", "site": ["Ge", "4e", 0.0618, 0.0799, 0.7428]}, "method": {"name": "HSE06 supercell at one k-point, with the atoms held where r²SCAN left them after a search in PBEsol, and corrected for its size", "program": "VASP 6.6.1, with our DFT code for the band gap and the permittivities, and pydefect 0.10.1 for the correction", "known_error": "This sort of defect wasn't checked systematically, but donors' levels deeper than 0.1 eV were 0.3 eV from measured ones on average, and anion vacancies' 0.5 eV; it binds localised holes less deeply than our study in r²SCAN, by up to 2 eV in the widest gaps."}, "notes": ["This Ga has no valence electron left to give once the defect's charge is −1, so at +1 the further holes are on the host's atoms. Only the nearest neighbours are listed, so longer bonds may be left out.", "The remaining notes are on the crystal's structure and ground state.", "The gap in r²SCAN is typically 20 to 30% too narrow, by our tests."], "caution": "Some of these results are doubtful; see the notes after them.", "values": {"host_band_gap_eV": 5.15, "stable_charges": [1, 0, -1], "transition_levels": [{"charges": "+1/0", "above_valence_band_eV": 0.89, "below_conduction_band_eV": 4.26}, {"charges": "0/-1", "above_valence_band_eV": 1.37, "below_conduction_band_eV": 3.77}]}, "structure": {"cell": {"a": 8.592, "b": 9.694, "c": 9.214, "beta": 90.51}, "sites": [["Sr", "4e", 0.2499, 0.0869, 0.1152], ["Ga", "4e", 0.069, 0.6934, 0.0532], ["Ga", "4e", 0.4329, 0.0762, 0.7348], ["Ge", "4e", 0.0618, 0.0799, 0.7428], ["Ge", "4e", 0.4411, 0.6986, 0.0575], ["O", "4e", 0.0166, 0.0789, 0.3089], ["O", "4e", 0.0666, 0.6271, 0.6183], ["O", "4e", 0.0697, 0.1976, 0.6001], ["O", "4e", 0.2448, 0.075, 0.8292], ["O", "4e", 0.2614, 0.6348, 0.0022], ["O", "4e", 0.4243, 0.1981, 0.5843], ["O", "4e", 0.433, 0.6296, 0.6174], ["O", "4e", 0.4809, 0.0917, 0.3055]], "relaxed_in": "r²SCAN", "starting_structure": "a measured one from the Crystallography Open Database"}, "ground_state": {"method": "r²SCAN", "program": "our DFT code", "energy_above_hull_meV_per_atom": 0, "magnetic_order": "none"}, "notes_on_the_results": {"notes": ["Charges from +1 to −1 were calculated, in a supercell of 104 atoms whose images lie 12.5 Å apart. There, at one mean-value k-point, away from Γ, VASP relaxed 13 defect structures with PBEsol, and then, with r²SCAN, the best at each charge that the defect held. A relaxation stops, often at its first step in the second functional, once it is predicted to gain under 4 meV more in the first or 8 meV in the second, and that gain is counted. One that runs out of steps may have up to 50 meV left. The size correction (after Kumagai and Oba) uses a static permittivity of 7.0 to 7.6 by axis. Of two sites it is on the one that is lowest at a charge of −1, by 0.10 eV in PBEsol. Its other charges were started only there, and on another site its levels may differ.", "VASP then ran HSE06 on three of the defect's structures and on the perfect cell, with the atoms held. Those are the states that were stable in r²SCAN or might become so, and the hybrid hasn't tested any other charge. The valence-band top is the perfect cell's highest level, moved by r²SCAN's step from its k-point to the true top, and the gap of 5.1 eV is HSE06's by our DFT code.", "As the Fermi level rises through the gap, the defect's charge goes from +1 to 0, then −1. (+1/0) lies 0.89 eV above the valence-band top and 4.26 eV below the conduction-band bottom. (0/−1) lies 1.37 eV above the valence-band top and 3.77 eV below the conduction-band bottom.", "Counting from the valence-band top, the study from r²SCAN's energies, in the same gap, has (+1/0) unsettled at 0.02 eV; (0/−1) at 2.06 eV. That study's energy at a charge of 0 isn't plain r²SCAN's, whose self-interaction tends to spread a carrier. The trapped hole's energy is taken from its orbital, as calculated in the same structure without that carrier.", "At a charge of −1, it has 4 O at 1.84 Å, where Ge had 4 O at 1.75 Å. At a charge of 0, with one unpaired electron and 82% of the atoms' spin on one O, it has 4 O at 1.79 to 1.94 Å, where Ge had 4 O at 1.75 Å. At a charge of +1, it has 4 O at 1.75 to 1.93 Å, where Ge had 4 O at 1.75 Å, and lies 0.4 Å off the site, and one O atom has moved 1.0 Å off its site, and two O have formed a bond of 1.54 Å.", "With self-interaction taken out, the study in r²SCAN traps a hole 2.06 eV from the valence-band top, at a charge of 0. Methods can differ by half an eV or more on such a carrier, even on one structure.", "In the study in r²SCAN, the last hole at a charge of +1 is bound hardly more deeply, if at all, than one that traps itself in the perfect crystal, which gains 0.90 eV with its self-interaction avoided. So it may belong or pass to the host, and that charge may not be stable. HSE06 often makes so wide a gap too narrow, by a few tenths of an eV or, in the widest, by over 2 eV, so levels may lie further from one edge or both than is given, and one just inside the true gap may be missed."]}, "run_times": {"this_property": ["Our DFT code, r²SCAN single point (52 atoms, 16 k-points): 18 s on 16 vCPUs (AMD EPYC).", "Our DFT code, HSE06 single point (52 atoms, 8 k-points): 2.4 min on 32 vCPUs (AMD EPYC).", "Our DFT code, r²SCAN single point with band energies (52 atoms, 36 k-points, bands at 4 k-points): 25 s on 16 vCPUs (AMD EPYC).", "Our DFT code, r²SCAN DFPT Γ-point phonons, permittivity and Born charges with their ground state (52 atoms, 16 k-points, further k-points of its own for the field's response): 5.2 min on 16 vCPUs (AMD EPYC).", "pydefect, finite-size charge corrections, 20 runs: 2 to 3 s each on 4 vCPUs (AMD EPYC), summing to 45 s.", "Its runs, timed or not, include those on the perfect crystal, and the semilocal search for the defect's structures."]}}